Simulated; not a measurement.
{"formula": "Zn2VO3(PO4)", "space_group": "Cm", "property": "Bader charges", "method": {"name": "r²SCAN, with Bader's analysis of the density", "program": "our DFT code", "known_error": "In our tests on over 100 crystals, our DFT code's and VASP's mean charges of an element differed by 0.01 e in the median, and by about 0.3 e at most, in perchlorates, where our DFT code's match a calculation with all the electrons."}, "notes": ["Sites are numbered by element in the order of the structure's list, and are given only where an element's atoms differ by 0.05 e or more.", "A Bader charge is not an oxidation state: in a salt it's usually smaller, and in an alloy it also counts how the atoms share the space.", "Our own script averages the atoms' charges, and gives any maximum of the density on a bond between two like atoms of a non-metal or metalloid to those atoms.", "The remaining notes are on the crystal's structure and ground state.", "In our tests on thirteen oxides of pentavalent V, the gap in r²SCAN was from 13% narrower than the measured one to 30% wider, and more often wider."], "structure": {"cell": {"a": 6.43, "b": 8.359, "c": 4.78, "beta": 104.33}, "sites": [["Zn", "4b", 0, 0.1913, 0], ["V", "2a", 0.2612, 0, 0.596], ["P", "2a", 0.7231, 0, 0.4063], ["O", "2a", 0.1135, 0, 0.2444], ["O", "2a", 0.5249, 0, 0.5378], ["O", "2a", 0.9164, 0, 0.6752], ["O", "4b", 0.221, 0.3487, 0.2261], ["O", "4b", 0.2645, 0.1706, 0.7902]], "relaxed_in": "r²SCAN", "starting_structure": "a calculated one from the Open Quantum Materials Database"}, "values": {"mean_charges_e": {"Zn": 1.45, "V": 2.33, "P": 3.89, "O": -1.3}, "charges_of_unlike_sites_e": {"O1": -1.08, "O2": -1.4, "O3": -1.5, "O4": -1.51, "O5": -1.06}, "mean_basin_volumes_Å3": {"Zn": 9.4, "V": 7.0, "P": 2.7, "O": 13.7}}, "ground_state": {"method": "r²SCAN", "program": "our DFT code", "energy_above_hull_meV_per_atom": 6, "magnetic_order": "none"}, "run_times": {"this_property": ["Our DFT code, r²SCAN single point with Bader charges (11 atoms, 324 k-points): 38 s on 4 vCPUs (AMD EPYC)."]}}